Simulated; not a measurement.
{"formula": "ScPtCu4", "space_group": "F-43m", "property": "electric field gradients and quadrupole couplings", "method": {"name": "r²SCAN", "program": "dft", "known_error": "In our tests on 74 crystals, 83 quadrupole couplings of various elements lay typically 10% from the measured ones, and within 25% four times in five, though small ones can be far off."}, "notes": ["The gradients are for atoms at rest. Vzz is the tensor's principal value of largest size. A coupling is the size of eQVzz/h, for the isotope's tabulated quadrupole moment Q (Stone, IAEA, INDC(NDS)-0833, 2021).", "Spin–orbit coupling is left out, which can move the gradients at and beside Pt. In our tests it moved some heavy elements' by next to nothing, and Bi's in Bi₂Se₃ by over half."], "structure": {"cell": {"a": 6.838}, "sites": [["Sc", "4a", 0, 0, 0], ["Pt", "4c", 0.25, 0.25, 0.25], ["Cu", "16e", 0.6246, 0.6246, 0.6246]], "relaxed_in": "r²SCAN", "starting_structure": "a calculated one from the Alexandria database"}, "values": {"sites": {"Sc": {"Vzz_1e21_V_per_m2": 0.0}, "Pt": {"Vzz_1e21_V_per_m2": 0.0}, "Cu": {"Vzz_1e21_V_per_m2": -2.08, "asymmetry": 0.0, "Vzz_axis": "along ⟨111⟩", "isotope": "63Cu", "quadrupole_coupling_size_MHz": 11.0, "highest_NQR_line_MHz": 5.52}}}, "ground_state": {"method": "r²SCAN", "program": "dft", "energy_above_hull_meV_per_atom": 20, "magnetic_order": "none"}, "notes_on_the_results": {"notes": ["Among the atoms of Cu, Vzz lies along 4 different directions.", "By Löwdin's projections, Cu's d orbitals hold 9.75 electrons, and dxy + dx²−y² − (dxz + dyz)/2 − dz² is +0.01, with z along the axis of Vzz. These counts move charge from anions to cations, so they compare only between sites with like neighbours, and to about 0.03 electron. A positive imbalance makes Vzz more positive, but uneven p orbitals, which aren't counted, often outweigh it."]}, "run_times": {"this_property": ["r²SCAN single point with electric field gradients, 2 runs (6 atoms): 10 s (13×13×13 k-mesh) and 22 s (17×17×17 k-mesh) on 4 vCPUs (AMD EPYC).", "r²SCAN single point (6 atoms, 10×10×10 k-mesh): 7 s on 4 vCPUs (AMD EPYC).", "Together these used 2.6 vCPU-minutes."]}}